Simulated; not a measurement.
{"formula": "Ag4(SO4)Te", "space_group": "P2_13", "property": "lattice thermal conductivity", "of": {"temperature_K": 600}, "method": {"name": "the phonons' Boltzmann equation with three-phonon, four-phonon and isotope scattering, and wave-like tunnelling between branches, on forces from r²SCAN", "program": "The DFT code, phono3py 4.13 and FourPhonon 1.3, with our own scripts for the force constants", "known_error": "In our tests near 300 K, some in PBEsol, crystals that were too anharmonic for this method or had imaginary modes came out at 0.3 to 4 times the measured value."}, "notes": ["The crystal is taken as perfectly ordered, and any mixing of its elements on one kind of site, as in a solid solution, would usually lower the conductivity, and greatly if their masses differ widely.", "An element's sites are numbered in the order in which the structure lists them.", "Wavevectors q are in the reciprocal axes of the conventional cell.", "The values leave out spin–orbit coupling.", "The remaining notes are on the crystal's structure and ground state.", "A crystal with this formula and space group has been made, but this one began from another, predicted structure, and needn't have the same arrangement of atoms.", "r²SCAN puts Cu's and Ag's filled d levels too high, so such a compound's gap is typically 0.8 to 1.5 eV too narrow, and can close."], "caution": "Some of these results are doubtful; see the notes after them.", "values": {"conductivity_W_per_m_K": null}, "structure": {"cell": {"a": 8.741}, "sites": [["Ag", "4a", 0.2593, 0.2593, 0.2593], ["Ag", "12b", 0.0418, 0.6524, 0.2756], ["Te", "4a", 0.5709, 0.5709, 0.5709], ["S", "4a", 0.8763, 0.8763, 0.8763], ["O", "4a", 0.9731, 0.9731, 0.9731], ["O", "12b", 0.0299, 0.2627, 0.7106]], "relaxed_in": "r²SCAN", "starting_structure": "a calculated one from the Open Quantum Materials Database"}, "ground_state": {"method": "r²SCAN", "program": "dft", "energy_above_hull_meV_per_atom": 0, "magnetic_order": "none"}, "notes_on_the_results": {"notes": ["The conductivity isn't settled, since at 600 K the calculated widths of its phonons are on average 31.0% of their frequencies, counting none as over 100%, and we trust this perturbation theory only up to 8%. Without four-phonon scattering, whose calculated rates are unsure once they are so high, the mean width would be 12.5%. The fitted force constants give no imaginary phonon.", "The solution itself came to 0.51 W/(m K), as a mean over directions. That and the figures below may be far off, and count as no values. In our tests, crystals that were too anharmonic mostly came out at 0.4 to 0.9 times their measured conductivities, but CuI at 4 times. The force constants were fitted to the forces in 36 randomly displaced supercells, with Born charges found by perturbation theory with r²SCAN.", "The heat capacity is 2.29 MJ/(m³ K). In displacements as large as classical thermal motion's, the cubic forces are 23% of the harmonic ones. The strongest bonds set that figure, which says little of a loosely held atom. Over all the modes, most of which carry little heat, the phonons' widths are on average 31.0% of their frequencies, and would be 12.5% without four-phonon scattering. Four-phonon collisions make 42% of the scattering of those that carry the heat.", "Half of the heat is carried by phonons below 16 cm⁻¹, and nine tenths below 72, in a spectrum that reaches 1138 and whose widest gap runs from 611 to 954. Half is carried by free paths of over 2.6 nm, in modes that hold 0.26% of the heat capacity. Half is carried by phonons that are faster than 1.2 km/s, and half by those that live longer than 2.0 ps. These medians follow whichever modes still carry the heat, so more scattering can raise them.", "By frequency, in steps of 20 cm⁻¹ from zero, the shares of the heat are 54, 23, 9, 7, 2 and 1%, with 5% above 120. By branch, counted from the lowest at each wavevector, the first 6 carry 30, 34, 6, 1, 1 and 1%, and the other 114 together 27%.", "These are the 8 modes with the largest shares of the heat on this mesh of 125 wavevectors, each with its number of equivalent wavevectors, its frequency, speed and lifetime, and their joint share: branch 2 at q = (1/5, 0, 0), ×6, 12 cm⁻¹, 1.4 km/s, 9.0 ps, 20.4%; branch 1 at q = (1/5, 0, 0), ×6, 11 cm⁻¹, 1.5 km/s, 6.0 ps, 14.1%; branch 1 at q = (1/5, 1/5, 0), ×12, 15 cm⁻¹, 1.2 km/s, 2.9 ps, 7.8%; branch 2 at q = (1/5, 1/5, 0), ×12, 16 cm⁻¹, 1.2 km/s, 2.9 ps, 7.8%; branch 3 at q = (1/5, 0, 0), ×6, 21 cm⁻¹, 1.6 km/s, 1.4 ps, 3.9%; branch 1 at q = (2/5, 0, 0), ×6, 21 cm⁻¹, 1.3 km/s, 2.0 ps, 2.6%; branch 2 at q = (2/5, 0, 0), ×6, 22 cm⁻¹, 1.3 km/s, 1.8 ps, 2.4%; branch 2 at q = (1/5, 1/5, 1/5), ×8, 20 cm⁻¹, 1.2 km/s, 1.4 ps, 2.3%. The modes nearest Γ also stand for the longer waves that the mesh misses, so their shares, and those of the lowest frequencies, depend on the mesh. The four-phonon rates are sampled at random, so the lifetime and share of a mode that is scattered mostly that way can be far off.", "It would be 9% higher without four-phonon scattering, the same with one isotope of each element, and the same by relaxation times, which treat every collision as resisting the flow. Tunnelling between modes gives 90% of it, or 0.46 W/(m K), which is left out of the shares of the heat above. Our own correction for the longest sound waves, which phono3py's mesh samples poorly, gives 2% of the conductivity. In grains of 100 nm, whose walls scatter every phonon, it is 0.50 W/(m K), or 98% as much. That includes 0.46 W/(m K) of tunnelling, which was calculated again with the walls' scattering added to the modes' widths. Of the heat in those grains, tunnelling aside, half is carried below 18 cm⁻¹ and nine tenths below 75, and the lowest three branches carry 68%. Tunnelling isn't calculated again for the mean values without four-phonon scattering and with one isotope of each element, but is held at 0.46 W/(m K).", "By the fitted force constants, the lowest optical mode at Γ is 29 cm⁻¹, with 91% of its kinetic energy on Ag (70% on Ag2 and 21% on Ag1); and the lowest mode of the waves that double the cell, at M, is 24 cm⁻¹, with 81% of its kinetic energy on Ag (67% on Ag2 and 14% on Ag1) and 16% on Te. Under 40 cm⁻¹ the fit can be off by tens of cm⁻¹, and can hide a weak instability. A mode can be low because its atoms are heavy, so these shares needn't show which atom is held most loosely.", "At 600 K its phonons are strongly damped. Heat then also shifts their frequencies, which is left out, and can change the value by a third or more. The widths and the four-phonon share may be too high, and the conductivity too low, since the crystal has stiff bonds, with phonons up to 1138 cm⁻¹, and where such bonds swing, as in a molecular ion, this method can overstate four-phonon scattering.", "A separate calculation of its harmonic spectrum, by frozen waves, found no imaginary mode at its own wavevectors."]}, "run_times": {"this_property": ["Drawing of randomly displaced supercells: 3 s on 4 vCPUs (AMD EPYC).", "r²SCAN single point, 40 runs: from 24 s (120 atoms, 4 k-points) to 4.8 min (200 atoms, 2×2×2 k-mesh) on 16 vCPUs, summing to 64 min.", "r²SCAN DFPT permittivity and Born charges with their ground state (40 atoms, 32 k-points, further k-points of its own for the field's response): 3.6 min on 16 vCPUs (Intel Xeon).", "phono3py and FourPhonon, phonon Boltzmann transport with three-phonon scattering and randomly sampled four-phonon processes, after a fit of force constants to given forces (40 atoms, 125 three-phonon q-points): 2.6 min on 16 vCPUs (AMD EPYC).", "Together these used 19 vCPU-hours."]}}